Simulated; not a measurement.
{"formula": "HfZr2Pd4As4", "space_group": "Pm", "property": "relaxed structure and formation energy", "method": {"name": "r²SCAN", "program": "dft", "known_error": "On compounds other than oxides and halides in our tests, it missed measured formation enthalpies by 0.06 eV per atom and volumes by 1.6% on average. Its competing phases and elements may have used any of our builds. Put on one zero, their energies agreed within 0.13 meV per atom in nine of ten, but about one magnetic run in fifty ended in another state."}, "notes": ["A learned potential took the relaxation's first steps, and DFT finished it. No distortion of lower symmetry was looked for, except any that an order of spins or orbitals brings, so the crystal may be unstable against one.", "The values with spin–orbit coupling rest on a further run, with no atom moved. All the others leave it out.", "The hull is built from a list of measured and predicted phases of these elements, in the same method. Most of those were relaxed by a learned potential and then loosely by DFT, which in a few left the potential's cell as it was.", "In our tests the cohesive energies of 22 transition metals missed by 0.4 eV per atom on average, and a compound carries its elements' errors in proportion.", "The states at the Fermi level are averaged over about 0.1 eV.", "A label such as Zr1 counts that element's sites, in the structure's order.", "Our list of phases has no other structure of this formula, so none was compared."], "values": {"formation_energy_eV_per_atom": -0.904, "energy_above_hull_meV_per_atom": 1, "cohesive_energy_eV_per_atom": 5.05, "band_gap_eV": 0.0, "states_at_fermi_level_per_eV_per_atom": 0.1, "unenhanced_sommerfeld_coefficient_mJ_per_K2_per_mol_of_atoms": 0.23, "density_g_per_cm3": 9.05, "volume_Å3_per_atom": 18.12, "magnetic_order": "none", "formation_energy_with_spin_orbit_eV_per_atom": -0.901, "band_gap_with_spin_orbit_eV": 0.0, "states_at_fermi_level_with_spin_orbit_per_eV_per_atom": 0.1, "dimensions_of_bonding": 3, "is_polar": true, "nearest_neighbours_Å": {"Pd–As": 2.48, "Hf–As": 2.63, "Zr–As": 2.76}, "neighbours": {"Hf": "5 As (1 at 2.63, 2 at 2.70 and 2 at 2.85 Å), 6 Pd (1 at 3.02, 4 at 3.04 and 1 at 3.28 Å) and 2 Zr at 3.42 and 3.50 Å", "Zr1": "5 As (2 at 2.78, 1 at 2.79 and 2 at 2.88 Å), 6 Pd (1 at 2.93, 4 at 3.01 and 1 at 3.25 Å), 2 Hf at 3.42 and 3.50 Å and 2 Zr at 3.55 Å", "Zr2": "5 As (2 at 2.76, 1 at 2.81 and 2 at 2.89 Å), 6 Pd at 2.92 to 3.21 Å and 2 Zr at 3.55 Å", "Pd1": "4 As (1 at 2.52, 2 at 2.56 and 1 at 2.75 Å), 2 Pd at 2.81 Å, 3 Zr (1 at 2.93 and 2 at 2.96 Å) and 1 Hf at 3.28 Å [PdAs₄ tetrahedron, angles 97 to 116°]", "Pd2": "4 As (1 at 2.48, 2 at 2.53 and 1 at 2.67 Å), 2 Pd at 2.91 Å, 1 Hf at 3.02 Å and 3 Zr (2 at 3.05 and 1 at 3.25 Å) [PdAs₄ tetrahedron, angles 92 to 120°]", "Pd3": "4 As (2 at 2.52, 1 at 2.56 and 1 at 2.69 Å), 2 Pd at 2.91 Å, 3 Zr (2 at 3.01 and 1 at 3.21 Å) and 2 Hf at 3.04 Å [PdAs₄ tetrahedron, angles 92 to 119°]", "Pd4": "4 As (1 at 2.52, 2 at 2.58 and 1 at 2.74 Å), 2 Pd at 2.81 Å, 3 Zr (1 at 2.92 and 2 at 3.01 Å) and 2 Hf at 3.04 Å [PdAs₄ tetrahedron, angles 97 to 116°]", "As1": "4 Pd (3 at 2.52 and 1 at 2.67 Å) and 3 Zr (2 at 2.76 and 1 at 2.79 Å)", "As2": "4 Pd (1 at 2.48, 2 at 2.58 and 1 at 2.75 Å), 1 Hf at 2.63 Å and 2 Zr at 2.89 Å", "As3": "4 Pd (3 at 2.56 and 1 at 2.74 Å), 2 Hf at 2.70 Å and 2 Zr at 2.88 Å", "As4": "4 Pd (1 at 2.52, 2 at 2.53 and 1 at 2.69 Å), 3 Zr (2 at 2.78 and 1 at 2.81 Å) and 2 Hf at 2.85 Å"}, "shortest_distances_of_other_pairs_Å": {"Hf–Hf": 3.92}, "lowest_mixture_of_other_formulas": [{"formula": "Zr3Pd4As4", "space_group": "Pm", "share_of_atoms": 0.667, "formation_energy_eV_per_atom": -0.934, "structure_is_from": "OQMD"}, {"formula": "Hf3Pd4As4", "space_group": "Pm", "share_of_atoms": 0.333, "formation_energy_eV_per_atom": -0.847, "structure_is_from": "OQMD"}], "energy_above_that_mixture_meV_per_atom": 1}, "structure": {"cell": {"a": 6.616, "b": 3.915, "c": 7.697, "beta": 90.46}, "sites": [["Hf", "1a", 0, 0, 0], ["Zr", "1a", 0.4948, 0, 0.1314], ["Zr", "1b", 0.5741, 0.5, 0.5101], ["Pd", "1a", 0.4063, 0, 0.7582], ["Pd", "1a", 0.8936, 0, 0.3814], ["Pd", "1b", 0.1844, 0.5, 0.2595], ["Pd", "1b", 0.6774, 0.5, 0.8798], ["As", "1a", 0.2901, 0, 0.4461], ["As", "1a", 0.8148, 0, 0.6961], ["As", "1b", 0.2694, 0.5, 0.936], ["As", "1b", 0.785, 0.5, 0.194]], "relaxed_in": "r²SCAN", "before_relaxation": {"source": "a calculated one from the Open Quantum Materials Database", "space_group": "Pm", "cell": {"a": 6.611, "b": 3.939, "c": 7.742, "beta": 90.47}, "sites": [["Hf", "1a", 0, 0, 0], ["Zr", "1a", 0.4947, 0, 0.1318], ["Zr", "1b", 0.5725, 0.5, 0.5073], ["Pd", "1a", 0.4022, 0, 0.7574], ["Pd", "1a", 0.8919, 0, 0.3812], ["Pd", "1b", 0.183, 0.5, 0.2593], ["Pd", "1b", 0.6792, 0.5, 0.8773], ["As", "1a", 0.286, 0, 0.4464], ["As", "1a", 0.816, 0, 0.6951], ["As", "1b", 0.2703, 0.5, 0.9355], ["As", "1b", 0.7859, 0.5, 0.1921]]}}, "notes_on_the_results": {"notes": ["Through its 5 As, Hf shares edges with 2 Hf, 2 Zr and 6 Pd, and corners with 8 Zr and 8 Pd. Through its 5 As, Zr1 shares edges with 2 Hf, 4 Zr and 6 Pd, and corners with 4 Hf and 8 Pd. Through its 5 As, Zr2 shares edges with 4 Zr and 6 Pd, and corners with 4 Hf and 8 Pd. Through its 4 As, each Pd shares edges with 1 to 2 Hf, 3 Zr and 2 Pd, and corners with 0 to 3 Hf, 3 to 5 Zr and 8 Pd (Pd–As–Pd 98 to 129°).", "The formation energy is relative to hcp Hf, ω-Zr (lower in r²SCAN than its usual form), fcc Pd (ferromagnetic in r²SCAN, unlike the real metal; the moments lower that metal by about 10 meV per Pd atom) and black As (not its usual form).", "No lower state came from starting with parallel or opposed spins.", "It has no gap, as the valence and conduction bands overlap, by at least 0.29 eV.", "With spin–orbit coupling it has no gap, as the valence and conduction bands overlap by at least 0.28 eV. Without it there is none, as they overlap by at least 0.29 eV. The two overlaps come from different k-points, so a change in them needn't all be the coupling's."]}, "run_times": {"relaxation_and_ground_state": ["The learned potential PET-MAD, first guess at the structure, which DFT may not use (11 atoms): 13 s on 4 vCPUs (AMD EPYC).", "r²SCAN single point, 5 runs (11 atoms): from 27 s (48 k-points, spin-polarised) to 41 s (192 k-points, light settings) on 4 vCPUs, summing to 2.8 min.", "r²SCAN single point, 8 runs: from 15 s (11 atoms, 168 k-points, spin-polarised, light settings) to 41 s (22 atoms, 90 k-points, spin-polarised, light settings) on 16 vCPUs (AMD EPYC), summing to 3.6 min.", "r²SCAN relaxation (11 atoms, 192 k-points, 5 steps): 21 s on 16 vCPUs (AMD EPYC).", "r²SCAN single point with band energies, 4 runs (11 atoms, 216 k-points): from 15 s (bands at 25 k-points) to 83 s (bands at 1,038 k-points) on 16 vCPUs (AMD EPYC), summing to 2.5 min.", "r²SCAN single point with density of states (11 atoms, 96 k-points, 768-point k-mesh for the density of states): 21 s on 16 vCPUs (AMD EPYC).", "r²SCAN+SOC single point with density of states (11 atoms, 96 k-points, 768-point k-mesh for the density of states): 53 s on 16 vCPUs (AMD EPYC).", "r²SCAN+SOC single point with band energies (11 atoms, 96 k-points, bands at 15 k-points): 27 s on 16 vCPUs (AMD EPYC).", "Together these used 2.4 vCPU-hours."]}}